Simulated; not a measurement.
{"formula": "Sr2Ir3AgSb4", "space_group": "P-4m2", "property": "Mössbauer parameters", "of": {"nucleus": "193Ir"}, "method": {"name": "r²SCAN", "program": "dft", "known_error": "These runs use's own PAW data, which differ from the ground state's."}, "notes": ["Spin–orbit coupling is left out, which can move the gradients at and beside Ir and Sb. In our tests it moved some heavy elements' by next to nothing, and Bi's in Bi₂Se₃ by over half."], "structure": {"cell": {"a": 4.669, "c": 10.526}, "sites": [["Sr", "2g", 0, 0.5, 0.2509], ["Ir", "1a", 0, 0, 0], ["Ir", "2g", 0, 0.5, 0.6159], ["Ag", "1b", 0.5, 0.5, 0], ["Sb", "1c", 0.5, 0.5, 0.5], ["Sb", "1d", 0, 0, 0.5], ["Sb", "2g", 0, 0.5, 0.8643]], "relaxed_in": "r²SCAN", "starting_structure": "a calculated one from the Alexandria database"}, "values": {"sites": {"Ir1": {"isomer_shift_mm_per_s": -1.04, "quadrupole_splitting_mm_per_s": -0.42, "Vzz_1e21_V_per_m2": -2.7, "asymmetry": 0, "Vzz_axis": "along c"}, "Ir2": {"isomer_shift_mm_per_s": 0.0, "quadrupole_splitting_mm_per_s": -0.92, "Vzz_1e21_V_per_m2": -5.94, "asymmetry": 0.02, "Vzz_axis": "along c (towards a neighbouring Sb)"}}, "mean_isomer_shift_mm_per_s": -0.35}, "ground_state": {"method": "r²SCAN", "program": "dft", "energy_above_hull_meV_per_atom": 83, "magnetic_order": "none"}, "notes_on_the_results": {"notes": ["The parameters are for atoms at rest. Velocities are for the γ ray of 73 keV. The splitting has the sign of eQVzz, for the ground level's tabulated quadrupole moment Q of +751 mb (Stone, IAEA, INDC(NDS)-0833, 2021). A site's number counts its element's sites in the structure's order.", "By Löwdin's projections in the DFT code, Ir1's d orbitals hold 8.30 electrons, and dxy + dx²−y² − (dxz + dyz)/2 − dz² is −0.05, with z along the axis of Vzz; Ir2's d orbitals hold 8.25 electrons, and dxy + dx²−y² − (dxz + dyz)/2 − dz² is −0.14, with z along the axis of Vzz. These counts move charge from anions to cations, so they compare only between sites with like neighbours, and to about 0.03 electron. A positive imbalance makes Vzz more positive, but uneven p orbitals, which aren't counted, often outweigh it.", "The isomer shift is against Ir metal, from the density at the nucleus by a straight line that is fitted to the measured shifts of 7 sites. So few sites make the known error itself unsure, and five of them are complex ions, which we calculated in salts of our own choice."]}, "run_times": {"this_property": ["r²SCAN single point with electric field gradients (10 atoms, 1,690 k-points): 4.8 min on 4 vCPUs (Intel Xeon).", "r²SCAN single point with electric field gradients on a coarser k-mesh as a check (10 atoms, 784 k-points): 80 s on 4 vCPUs (Intel Xeon).", "r²SCAN single point (10 atoms, 384 k-points): 40 s on 4 vCPUs (AMD EPYC).", "Together these used 27 vCPU-minutes."]}}